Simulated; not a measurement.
{"series": "A free film of cubic (Fm-3m) HfO2 with (111) faces, 5 layers of cations thick, at its crystal's own lattice, with n × (H2O taken up) on each face of the cell", "what_changes": "the number n", "about": "These values are gathered from the members' own records, and the series may have further members that aren't given here. A pair of members is compared in the methods that have both. The methods disagree on it if two put it in opposite orders, each by more than any stated margin, and it's otherwise too close to tell if one is within that margin. Signs are counted likewise. A percentage is null where the mean size is within the margin. Agreement between methods doesn't show that they're right.", "quantities": [{"quantity": "the film's energy over the compound's usual crystal, against free H2O at 0 K, in meV per cation", "methods_and_checks": ["Single points, in VASP unless another code is named, on r²SCAN+rVV10 structures that the learned potential PET-MAD searched, at 0 K with static nuclei. One-shot HSE06 is HSE06's energy and levels on r²SCAN+rVV10's orbitals, without self-consistency. r²SCAN+rVV10's adsorption energies of water, with no vibrations, against 10 heats measured on oxides' powders: 39% off on average (our mark is 25%), and 10 are too large in size; the changes between them are 59% off (mark 50%), and 26 of 33 go the right way. This missed our marks. r²SCAN+rVV10's adsorption energies of water and ammonia, with no vibrations, against 6 from thermal desorption off single faces of TiO2 and MgO: 24% off on average (our mark is 25%), and 5 are too large in size; the changes between them are 40% off (mark 50%), and 6 of 6 go the right way. This met our marks. r²SCAN+rVV10's surface energies with water, against 7 measured on powders: 62% off on average (our mark is 25%), and 0 are too large in size; the changes between them are 92% off (mark 50%), and 13 of 17 go the right way. This missed our marks. A search with twice the effort, from another seed, found a lower form, by over 0.02 J/m², in 3 of 34 films with an ending or moved ions that keep their phase. The largest gain was 0.09 J/m², or 8% of their mean surface energy. The records give the forms so found, but a film with no such start may have missed as much."], "members": [{"member": "n = 2", "note": "It has left its phase, as it was cut.", "r²SCAN+rVV10": 233.1, "r²SCAN": 205.4, "PBEsol": 187.8, "LDA": 159.6, "one-shot HSE06": 204.2}, {"member": "n = 4", "note": "It has left its phase, as it was cut, and its middle fits the tetragonal (P4₂/nmc) crystal.", "r²SCAN+rVV10": 48.0, "r²SCAN": 56.0, "PBEsol": 38.0, "LDA": -69.9, "one-shot HSE06": 102.0}], "agreement": {"margin": 3.0, "all methods": {"on_each_member's_sign": {"agree": 1, "disagree": 1}, "on_each_pair's_order": {"agree": 1, "disagree": 0}}, "r²SCAN against r²SCAN+rVV10": {"on_each_member's_sign": {"agree": 2, "disagree": 0}, "on_each_pair's_order": {"agree": 1, "disagree": 0}, "mean_difference": -9.85, "mean_absolute_difference_as_percent_of_the_mean_size": 12.7, "mean_absolute_difference_in_changes_between_members_as_percent_of_their_mean_size": 19.3}, "PBEsol against r²SCAN+rVV10": {"on_each_member's_sign": {"agree": 2, "disagree": 0}, "on_each_pair's_order": {"agree": 1, "disagree": 0}, "mean_difference": -27.6, "mean_absolute_difference_as_percent_of_the_mean_size": 19.7, "mean_absolute_difference_in_changes_between_members_as_percent_of_their_mean_size": 19.1}, "LDA against r²SCAN+rVV10": {"on_each_member's_sign": {"agree": 1, "disagree": 1}, "on_each_pair's_order": {"agree": 1, "disagree": 0}, "mean_difference": -95.7, "mean_absolute_difference_as_percent_of_the_mean_size": 68.1, "mean_absolute_difference_in_changes_between_members_as_percent_of_their_mean_size": 24.0}, "one-shot HSE06 against r²SCAN+rVV10": {"on_each_member's_sign": {"agree": 2, "disagree": 0}, "on_each_pair's_order": {"agree": 1, "disagree": 0}, "mean_difference": 12.5, "mean_absolute_difference_as_percent_of_the_mean_size": 29.5, "mean_absolute_difference_in_changes_between_members_as_percent_of_their_mean_size": 44.8}}}, {"quantity": "the film's gap, in eV", "methods_and_checks": ["Single points, in VASP unless another code is named, on r²SCAN+rVV10 structures that the learned potential PET-MAD searched, at 0 K with static nuclei. One-shot HSE06 is HSE06's energy and levels on r²SCAN+rVV10's orbitals, without self-consistency. The crystals' ionisation energies in HSE06, one-shot or self-consistent, against 9 from photoemission on oxides and GaN: 7% off on average (our mark is 10%), and 3 are too large in size; the changes between them are 71% off (mark 50%), and 24 of 27 go the right way. This missed our marks. A search with twice the effort, from another seed, found a lower form, by over 0.02 J/m², in 3 of 34 films with an ending or moved ions that keep their phase. The largest gain was 0.09 J/m², or 8% of their mean surface energy. The records give the forms so found, but a film with no such start may have missed as much. With hydrogen on the faces, the levels depend on which of several nearly tied arrangements is lowest. In 33 of our first 94 watered films with several forms, those within 0.1 eV of each other differed by over 0.5 eV in the vacuum's step, and by up to 1.9 eV, or 30% of an ionisation energy. One-shot gaps are wider than self-consistent ones by 10% in TiO2, 32% in CeO2, and within 5% of them in our other compounds that had both."], "members": [{"member": "n = 2", "note": "It has left its phase, as it was cut.", "r²SCAN+rVV10": 4.04, "one-shot HSE06": 5.35}, {"member": "n = 4", "note": "It has left its phase, as it was cut, and its middle fits the tetragonal (P4₂/nmc) crystal.", "r²SCAN+rVV10": 4.86, "one-shot HSE06": 5.64}], "agreement": {"margin": 0.05, "one-shot HSE06 against r²SCAN+rVV10": {"on_each_member's_sign": {"agree": 2, "disagree": 0}, "on_each_pair's_order": {"agree": 1, "disagree": 0}, "mean_difference": 1.04, "mean_absolute_difference_as_percent_of_the_mean_size": 23.5, "mean_absolute_difference_in_changes_between_members_as_percent_of_their_mean_size": 64.6}}}, {"quantity": "the energy of the change from the bare film, against free H2O at 0 K, in eV for each (H2O taken up)", "methods_and_checks": ["Single points, in VASP unless another code is named, on r²SCAN+rVV10 structures that the learned potential PET-MAD searched, at 0 K with static nuclei. One-shot HSE06 is HSE06's energy and levels on r²SCAN+rVV10's orbitals, without self-consistency. r²SCAN+rVV10's adsorption energies of water, with no vibrations, against 10 heats measured on oxides' powders: 39% off on average (our mark is 25%), and 10 are too large in size; the changes between them are 59% off (mark 50%), and 26 of 33 go the right way. This missed our marks. r²SCAN+rVV10's adsorption energies of water and ammonia, with no vibrations, against 6 from thermal desorption off single faces of TiO2 and MgO: 24% off on average (our mark is 25%), and 5 are too large in size; the changes between them are 40% off (mark 50%), and 6 of 6 go the right way. This met our marks. r²SCAN+rVV10's surface energies with water, against 7 measured on powders: 62% off on average (our mark is 25%), and 0 are too large in size; the changes between them are 92% off (mark 50%), and 13 of 17 go the right way. This missed our marks. A search with twice the effort, from another seed, found a lower form, by over 0.02 J/m², in 3 of 34 films with an ending or moved ions that keep their phase. The largest gain was 0.09 J/m², or 8% of their mean surface energy. The records give the forms so found, but a film with no such start may have missed as much."], "members": [{"member": "n = 2", "note": "It has left its phase, as it was cut.", "r²SCAN+rVV10": -1.697, "r²SCAN": -1.634, "PBEsol": -1.509, "LDA": -1.816, "one-shot HSE06": -1.516}, {"member": "n = 4", "note": "It has left its phase, as it was cut, and its middle fits the tetragonal (P4₂/nmc) crystal.", "r²SCAN+rVV10": -1.311, "r²SCAN": -1.191, "PBEsol": -1.129, "LDA": -1.482, "one-shot HSE06": -1.014}], "agreement": {"margin": 0.03, "all methods": {"on_each_member's_sign": {"agree": 2, "disagree": 0}, "on_each_pair's_order": {"agree": 1, "disagree": 0}}, "r²SCAN against r²SCAN+rVV10": {"on_each_member's_sign": {"agree": 2, "disagree": 0}, "on_each_pair's_order": {"agree": 1, "disagree": 0}, "mean_difference": 0.0915, "mean_absolute_difference_as_percent_of_the_mean_size": 6.1, "mean_absolute_difference_in_changes_between_members_as_percent_of_their_mean_size": 14.8}, "PBEsol against r²SCAN+rVV10": {"on_each_member's_sign": {"agree": 2, "disagree": 0}, "on_each_pair's_order": {"agree": 1, "disagree": 0}, "mean_difference": 0.185, "mean_absolute_difference_as_percent_of_the_mean_size": 12.3, "mean_absolute_difference_in_changes_between_members_as_percent_of_their_mean_size": 1.6}, "LDA against r²SCAN+rVV10": {"on_each_member's_sign": {"agree": 2, "disagree": 0}, "on_each_pair's_order": {"agree": 1, "disagree": 0}, "mean_difference": -0.145, "mean_absolute_difference_as_percent_of_the_mean_size": 9.6, "mean_absolute_difference_in_changes_between_members_as_percent_of_their_mean_size": 13.5}, "one-shot HSE06 against r²SCAN+rVV10": {"on_each_member's_sign": {"agree": 2, "disagree": 0}, "on_each_pair's_order": {"agree": 1, "disagree": 0}, "mean_difference": 0.239, "mean_absolute_difference_as_percent_of_the_mean_size": 15.9, "mean_absolute_difference_in_changes_between_members_as_percent_of_their_mean_size": 30.1}}}]}